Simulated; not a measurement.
{"material": "ZrO2 with Si on 18.8% of the cation sites, stress-free", "wanted": "its permittivity, stiffness and piezoelectric constants", "series": ["Fluorite oxides with 6 Si on cation sites, in a cell of 32 formula units, stress-free: the host changes", "ZrO2 with n Si on cation sites, in a cell of 32 formula units, stress-free: the number n changes", "ZrO2 with 6 X on cation sites, in a cell of 32 formula units, stress-free: the element X changes"], "method": "Plane-wave PAW DFT in our DFT code, at 0 K, in a neutral periodic cell of 32 formula units, Zr26Si6O64, with a smooth cutoff centred at 570 eV (510 in HSE06). Structures were searched with the learned potential PET-MAD, and relaxed on the forces of r²SCAN+rVV10. The cations are in one fixed quasi-random arrangement. The search for the tetragonal phase leans against forms in which Hf and Zr lose their eighth bond, so such a form can lie lower. The cell's edges are relaxed and its angles held, but for the monoclinic one. Values in r²SCAN, PBEsol, LDA and HSE06 are each relaxed again in that functional, on its own lattice. Gaps are between the last filled and the first empty level on four k-points that include Γ, after a search for lower electronic states. Optical permittivities and Born charges are by perturbation theory, on k-points that our DFT code refines. The ions' harmonic response, the stiffness and the Berry phases are by finite differences on the k-point (¼, ¼, ¼), and in HSE06 on those four points.", "definitions": "Permittivities are relative and at fixed strain, stiffnesses are at fixed field, and piezoelectric constants are the proper ones. All are those of one domain, with no part from moving walls, hopping defects or a change of phase. Axes 1, 2 and 3 are x, y and z, which lie along or near each cell's a, b and c. In the polar phase a is the long axis, and c points along the polarisation as counted from the fluorite structure. The tetragonal phase has a cell like the fluorite's, and its fourfold axis is that of its largest shift, which is usually a. d33f is along c, with the plane across it clamped. A mean is a third of the trace. The effective polar frequency is that at which one vibration with all the Born charges' strength would give the ions' part of the permittivity. The shifts are means along axis 3, for a field or a strain along it, and linearity is tested only there. Coordinations are Hoppe's effective ones.", "known_errors": ["Mean errors of r²SCAN+rVV10 against measurements at room temperature, with marks that were set beforehand: monoclinic and polar fluorites' static permittivity, 17% on 4 values (mark 25%); bulk yttria-stabilised zirconia's static permittivity, 21% on 4 values (mark 20%) and 44% on 1 change with doping, which misses; doped tetragonal and cubic films' static permittivity, 41% on 6 values (mark 25%), which misses; yttria-stabilised zirconia's optical permittivity, 9% on 1 value (mark 10%).", "For HfO2 and its alloys alone, the sizes were off by these amounts: static permittivity −31 to +145% (8 values).", "For ZrO2 and its alloys alone, the sizes were off by these amounts: static permittivity −11 to +27% (6 values); optical permittivity +9% (1 value).", "Laboratories differ by up to about half on these permittivities. Stiffnesses, piezoelectric constants, strained films and uncompensated vacancies weren't checked against measurements.", "Against denser k-meshes, in one or two doped cells, the semilocal permittivities, stiffnesses and e33 moved by 0.2% at most, and the shears' e by under 2%, but the one k-point splits tetragonal HfO2's two equal principal values by up to 6%.", "In 16 polar cells VASP, along our DFT code's patterns of shifts, differed on average by 2.9% in the ions' part of ε33, 3.7% in e33 and 0.6% in C33.", "In 3 doped hafnias, the standard deviation between two or three quasi-random arrangements was 0 to 2% in the monoclinic phase's mean static permittivity, 1 to 5% in the polar one's, 18 to 39% in the tetragonal one's and 7 to 43% in e33.", "In 5 doped zirconias, the standard deviation between two or three quasi-random arrangements was 0 to 1% in the monoclinic phase's mean static permittivity, 1 to 10% in the polar one's, 2 to 7% in the tetragonal one's and 3 to 32% in e33."], "doubts": ["Some of these results are doubtful; see the notes after them."], "phases": {"polar orthorhombic (Pca2₁)": {"not_found": "It relaxed to a structure nearer to the tetragonal phase. It ended 0.42 Å rms from the pure tetragonal phase, with 7 atoms over 0.7 Å from its sites, and 21% of the way to the polar phase."}, "tetragonal (P4₂/nmc)": {"mean_static_permittivity": {"r²SCAN+rVV10": 25.3, "r²SCAN": 24.6, "PBEsol": 28.1, "LDA": 26.2, "HSE06": 22.8}, "static_permittivity's_principal_values": {"r²SCAN+rVV10": [19.5, 24.2, 32.1], "r²SCAN": [19.9, 23.6, 30.5], "PBEsol": [20.5, 25.1, 38.6], "LDA": [20.4, 25.3, 32.8], "HSE06": [19.4, 22.0, 27.1]}, "mean_optical_permittivity": {"r²SCAN+rVV10": 4.73, "r²SCAN": 4.7, "PBEsol": 5.15, "LDA": 5.17, "HSE06": 4.4}, "Hill_bulk_and_shear_moduli_GPa": {"r²SCAN+rVV10": [179, 65]}, "gap_eV": {"r²SCAN+rVV10": 4.15, "r²SCAN": 4.15, "PBEsol": 3.67, "LDA": 3.66, "HSE06": 5.33}, "lattice_constants_A": {"r²SCAN+rVV10": [5.238, 4.999, 5.03], "r²SCAN": [5.259, 5.011, 5.046], "PBEsol": [5.221, 4.994, 5.02], "LDA": [5.149, 4.958, 4.977], "HSE06": [5.243, 4.997, 5.038]}, "share_of_Hf_and_Zr_with_eight_bonds_of_those_that_vacancies_allow": {"r²SCAN+rVV10": 0.5, "r²SCAN": 0.46, "PBEsol": 0.5, "LDA": 0.54, "HSE06": 0.35}, "what_explains_them_in_r²SCAN+rVV10": {"volume_per_cation_site_A3": 32.93, "density_g_per_cm3": 5.617, "by_element": {"Si": {"coordination": 4.1, "bond_A": 1.678, "bader_charge_e": 3.31, "mean_born_charge_e": 3.95, "shift_against_O_pm_per_MV_per_cm": 0.42}, "Zr": {"coordination": 6.3, "bond_A": 2.129, "bader_charge_e": 2.69, "mean_born_charge_e": 5.29, "shift_against_O_pm_per_MV_per_cm": 1.15}, "O": {"coordination": 2.4, "bond_A": 1.961, "bader_charge_e": -1.4, "mean_born_charge_e": -2.52}}, "largest_shear_stress_that_the_held_shape_leaves_GPa": 0.4, "anions'_mean_tetragonal_shift_along_a_b_c_A": [0.39, 0.09, 0.04], "effective_polar_frequency_per_cm": 299, "ions'_part_of_the_permittivity_33": {"linear": 25.2, "between fields of ±1 MV/cm": 25.2}}}, "monoclinic (P2₁/c)": {"mean_static_permittivity": {"r²SCAN+rVV10": 20.4, "r²SCAN": 20.6, "PBEsol": 20.7, "LDA": 19.3, "HSE06": 20.5}, "static_permittivity's_principal_values": {"r²SCAN+rVV10": [17.1, 19.9, 24.1], "r²SCAN": [17.4, 20.2, 24.3], "PBEsol": [17.8, 21.0, 23.2], "LDA": [16.6, 19.6, 21.8], "HSE06": [17.2, 19.8, 24.4]}, "mean_optical_permittivity": {"r²SCAN+rVV10": 4.64, "r²SCAN": 4.61, "PBEsol": 5.04, "LDA": 5.03, "HSE06": 4.31}, "Hill_bulk_and_shear_moduli_GPa": {"r²SCAN+rVV10": [174, 72]}, "gap_eV": {"r²SCAN+rVV10": 3.79, "r²SCAN": 3.79, "PBEsol": 3.29, "LDA": 3.28, "HSE06": 4.95}, "lattice_constants_A": {"r²SCAN+rVV10": [5.326, 5.074, 5.036], "r²SCAN": [5.345, 5.088, 5.053], "PBEsol": [5.314, 5.062, 5.045], "LDA": [5.262, 5.023, 5.007], "HSE06": [5.332, 5.079, 5.042]}, "what_explains_them_in_r²SCAN+rVV10": {"angles_deg": [90.0, 90.0, 97.7], "volume_per_cation_site_A3": 33.72, "density_g_per_cm3": 5.484, "by_element": {"Si": {"coordination": 4.8, "bond_A": 1.744, "bader_charge_e": 3.3, "mean_born_charge_e": 4.16, "shift_against_O_pm_per_MV_per_cm": 0.38}, "Zr": {"coordination": 6.2, "bond_A": 2.117, "bader_charge_e": 2.68, "mean_born_charge_e": 5.23, "shift_against_O_pm_per_MV_per_cm": 0.66}, "O": {"coordination": 2.6, "bond_A": 1.984, "bader_charge_e": -1.4, "mean_born_charge_e": -2.52}}, "largest_shear_stress_that_the_held_shape_leaves_GPa": 2.1, "effective_polar_frequency_per_cm": 341, "ions'_part_of_the_permittivity_33": {"linear": 15.6, "between fields of ±1 MV/cm": 15.7}}}}, "changes": {"from": "ZrO2, stress-free", "the tetragonal phase's mean static permittivity": {"r²SCAN+rVV10": -23.4, "r²SCAN": -32.2, "PBEsol": -23.4, "LDA": -14.0, "HSE06": -29.5, "methods_agree_on_the_sign": "yes"}, "the monoclinic phase's mean static permittivity": {"r²SCAN+rVV10": 0.6, "r²SCAN": 0.5, "PBEsol": 0.1, "LDA": -0.2, "HSE06": 1.3, "methods_agree_on_the_sign": "too close to tell"}}, "r²SCAN+rVV10_structure_of_the_tetragonal_phase": {"cell_A": [[10.477, 0.0, 0.0], [0.0, 9.998, 0.0], [0.0, 0.0, 10.059]], "fractional_positions": {"Si": "0.0059 0.0127 0.9855; 0.2367 0.5152 0.2324; 0.5415 0.2454 0.2530; 0.4934 0.4350 0.4779; 0.5004 0.7504 0.7740; 0.7518 0.4800 0.2470", "Zr": "0.0024 0.0094 0.4808; 0.0103 0.2512 0.2305; 0.9975 0.2529 0.7424; 0.9943 0.5200 0.9968; 0.0052 0.5016 0.4838; 0.9990 0.7799 0.2302; 0.0008 0.7659 0.7500; 0.2734 0.0241 0.2532; 0.2580 0.0131 0.7634; 0.2487 0.2711 0.9937; 0.2483 0.2491 0.5059; 0.2617 0.5164 0.7399; 0.2610 0.7579 0.9969; 0.2299 0.7630 0.4817; 0.5095 0.9998 0.0204; 0.4891 0.9890 0.5216; 0.5253 0.2595 0.7460; 0.4898 0.4986 0.0056; 0.4924 0.7161 0.2825; 0.7319 0.9755 0.2717; 0.7436 0.9950 0.7624; 0.7491 0.2474 0.9971; 0.7650 0.2427 0.4857; 0.7684 0.5098 0.7526; 0.7364 0.7424 0.0290; 0.7566 0.7258 0.5126", "O": "0.1786 0.1559 0.1448; 0.1110 0.1512 0.3818; 0.1449 0.1225 0.6337; 0.0964 0.1090 0.8885; 0.0833 0.3685 0.0826; 0.1590 0.4098 0.3309; 0.1048 0.3674 0.5962; 0.1622 0.3520 0.8337; 0.1545 0.6261 0.1358; 0.0636 0.6610 0.3804; 0.1612 0.6201 0.6059; 0.0946 0.6161 0.8582; 0.0849 0.9011 0.0788; 0.1417 0.8955 0.3432; 0.0805 0.8629 0.5918; 0.1719 0.8493 0.8367; 0.4401 0.1342 0.1770; 0.3489 0.0999 0.4190; 0.3914 0.1520 0.6518; 0.3490 0.1053 0.9186; 0.3229 0.4233 0.1265; 0.4438 0.3341 0.3577; 0.3646 0.4170 0.5753; 0.4048 0.3644 0.8662; 0.4225 0.6597 0.1109; 0.3115 0.6158 0.3372; 0.4061 0.6575 0.6851; 0.3266 0.5895 0.9122; 0.3440 0.9039 0.1109; 0.3925 0.8581 0.3767; 0.3278 0.9036 0.6073; 0.4178 0.8513 0.8771; 0.6771 0.1012 0.1175; 0.6035 0.1283 0.3650; 0.6466 0.1106 0.6176; 0.5974 0.1339 0.8795; 0.5689 0.3309 0.1085; 0.6767 0.3548 0.3223; 0.6003 0.3621 0.5757; 0.6516 0.3920 0.8695; 0.6564 0.5804 0.1559; 0.5444 0.5757 0.4202; 0.6614 0.6238 0.6422; 0.5826 0.6553 0.8865; 0.5945 0.8528 0.1582; 0.6336 0.8574 0.4157; 0.5726 0.8679 0.6825; 0.6717 0.9007 0.9233; 0.9301 0.1262 0.0771; 0.8613 0.1136 0.3448; 0.8991 0.1249 0.6008; 0.8336 0.1603 0.8375; 0.8375 0.3899 0.1378; 0.9207 0.3483 0.3853; 0.8495 0.3689 0.6285; 0.9061 0.3900 0.8755; 0.9009 0.6415 0.1217; 0.8104 0.5779 0.3655; 0.9102 0.6206 0.6207; 0.8460 0.6534 0.8758; 0.8403 0.8762 0.1376; 0.8859 0.8621 0.3835; 0.8339 0.8594 0.6461; 0.9256 0.9204 0.8770"}}, "notes_on_the_results": {"doubts": ["In every method the tetragonal cell has distorted with the cell's own period, and only 35 to 54% of the Hf and Zr that could have eight bonds keep them. That can halve its permittivity.", "In r²SCAN+rVV10, r²SCAN and PBEsol the monoclinic cell lies 25 to 27% of the way from the pure phase to the polar phase, so its permittivity can be far from an undistorted one's.", "Of two searches for the stress-free monoclinic phase, before any neutral vacancy was added, the less distorted cell was kept, which lay 27% of the way to another phase or variant. The other, at 29%, was 6 meV per formula unit lower in r²SCAN+rVV10."]}, "run_times": ["one phase's search with PET-MAD, and its r²SCAN+rVV10 relaxations in our DFT code, 3 runs (96 atoms): 494 to 800 s each on 4 vCPUs (AMD EPYC).", "one phase's search with PET-MAD, and its r²SCAN+rVV10 relaxations in our DFT code, 3 runs (96 atoms): 475 to 894 s each on 8 vCPUs (AMD EPYC).", "r²SCAN+rVV10 relaxations and responses to fields and strains, for 2 phases, in our DFT code (96 atoms): 1,149 s on 16 vCPUs (AMD EPYC).", "the phases relaxed again in r²SCAN, in our DFT code, with steps from PET-MAD (96 atoms): 80 s on 8 vCPUs (AMD EPYC).", "r²SCAN relaxations and responses to fields and strains, for 2 phases, in our DFT code (96 atoms): 636 s on 16 vCPUs (AMD EPYC).", "the phases relaxed again in PBEsol, in our DFT code, with steps from PET-MAD (96 atoms): 79 s on 8 vCPUs (AMD EPYC).", "PBEsol relaxations and responses to fields and strains, for 2 phases, in our DFT code (96 atoms): 335 s on 16 vCPUs (AMD EPYC).", "the phases relaxed again in LDA, in our DFT code, with steps from PET-MAD (96 atoms): 106 s on 8 vCPUs (AMD EPYC).", "LDA relaxations and responses to fields and strains, for 2 phases, in our DFT code (96 atoms): 296 s on 16 vCPUs (AMD EPYC).", "HSE06 relaxations and responses to fields and strains, for 2 phases, in our DFT code (96 atoms): 151 s on one H200."]}